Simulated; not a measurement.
{"formula": "CaRhTeO6", "space_group": "P-31c", "property": "relaxed structure and formation energy", "method": {"name": "r²SCAN", "program": "dft", "known_error": "On oxides and halides in our tests, it missed measured formation enthalpies by 0.07 eV per atom and volumes by 1% on average. Its competing phases and elements may have used any of our builds. Put on one zero, their energies agreed within 0.13 meV per atom in nine of ten, but about one magnetic run in fifty ended in another state."}, "notes": ["A learned potential took the relaxation's first steps, and DFT finished it. No distortion of lower symmetry was looked for, except any that an order of spins or orbitals brings, so the crystal may be unstable against one.", "The values with spin–orbit coupling rest on a further run, with no atom moved and the spins started along c. All the others leave it out.", "The hull is built from a list of measured and predicted phases of these elements, in the same method. Most of those were relaxed by a learned potential and then loosely by DFT, which in a few left the potential's cell as it was.", "In our tests the cohesive energies of 22 transition metals missed by 0.4 eV per atom on average, and a compound carries its elements' errors in proportion.", "The formation energy is relative to fcc Ca, fcc Rh, trigonal Te and O₂ molecules.", "Our list of phases has no other structure of this formula, so none was compared.", "The magnetic orders were compared without spin–orbit coupling, which is strong on Rh, and can change which is lowest.", "r²SCAN can choose the wrong magnetic order, or give one to a crystal that really has none."], "caution": "Some of these results are doubtful; see the notes after them.", "structure": {"cell": {"a": 5.178, "c": 10.044}, "sites": [["Ca", "2b", 0, 0, 0], ["Rh", "2c", "1/3", "2/3", 0.25], ["Te", "2d", "2/3", "1/3", 0.25], ["O", "12i", 0.0073, 0.3696, 0.6433]], "relaxed_in": "r²SCAN", "before_relaxation": {"source": "a calculated one from the Alexandria database", "space_group": "P-31c", "cell": {"a": 5.25, "c": 10.133}, "sites": [["Ca", "2b", 0, 0, 0], ["Rh", "2c", "1/3", "2/3", 0.25], ["Te", "2d", "2/3", "1/3", 0.25], ["O", "12i", 0.0064, 0.3676, 0.6431]]}}, "values": {"formation_energy_eV_per_atom": -1.612, "energy_above_hull_meV_per_atom": 16, "cohesive_energy_eV_per_atom": 4.59, "band_gap_eV": 0.23, "gap_is_direct": false, "least_direct_gap_eV": 0.37, "density_g_per_cm3": 5.22, "volume_Å3_per_atom": 12.96, "magnetic_order": "ferromagnetic", "kind_of_order_is_decided_in_this_method": false, "net_moment_μB_per_formula_unit": 1.0, "formation_energy_with_spin_orbit_eV_per_atom": -1.606, "band_gap_with_spin_orbit_eV": 0.22, "dimensions_of_bonding": 3, "is_polar": false, "nearest_neighbours_Å": {"Te–O": 1.94, "Rh–O": 1.99, "Ca–O": 2.38}, "neighbours": {"Ca": "6 O at 2.38 Å [CaO₆ octahedron]", "Rh": "6 O at 1.99 Å [RhO₆ octahedron, angles 80 to 94°]", "Te": "6 O at 1.94 Å [TeO₆ octahedron, angles 82 to 93°]", "O": "1 Te at 1.94 Å, 1 Rh at 1.99 Å (Te–O–Rh 99°) and 1 Ca at 2.38 Å"}, "shortest_distances_of_other_pairs_Å": {"Ca–Rh": 3.9}, "lowest_mixture_of_other_formulas": [{"formula": "CaTeO4", "space_group": "Pbcn", "share_of_atoms": 0.667, "formation_energy_eV_per_atom": -1.963, "structure_is_from": "the Materials Project"}, {"formula": "RhO2", "space_group": "P4_2/mnm", "share_of_atoms": 0.333, "formation_energy_eV_per_atom": -0.956, "structure_is_from": "the Materials Project"}], "energy_above_that_mixture_meV_per_atom": 16}, "notes_on_the_results": {"notes": ["Another state ties with parallel spins, which are shown by convention.", "Through its 6 O, Ca shares corners with 6 Rh and 6 Te. Through its 6 O, Rh shares edges with 3 Te, and corners with 6 Ca. Through its 6 O, Te shares edges with 3 Rh, and corners with 6 Ca.", "The magnetic order is undecided, since the lowest states are too close to rank with confidence.", "The gap depends on the order: in r²SCAN and on the same k-points, another state, with opposed spins and no net moment, has a gap that is 0.12 eV wider.", "A distortion to a lower symmetry strains the crystal by up to 1.3% and shifts atoms by up to 0.05 Å, which is averaged out in the structure that is given. Before that averaging, Rh has 6 O (2 at 1.94 and 4 at 2.02 Å).", "The band gap is indirect, from M to Γ. Both edges of the gap belong to the minority spin. The least direct gap within one spin lies at a point near k = (0.53, −0.27, 0.33). Here k is in the reciprocal axes of the conventional cell.", "Spin–orbit coupling changes the gap by at most a third, and on average narrows the direct gaps by under a third of the least one, so the bands are taken not to be inverted by it.", "Without a U, the gap in r²SCAN of a compound with moments on an open d shell can be several times too narrow."]}, "run_times": {"relaxation_and_ground_state": ["The learned potential PET-MAD, first guess at the structure, which DFT may not use (18 atoms): 11 s on 4 vCPUs (AMD EPYC).", "r²SCAN single point, 5 runs (18 atoms): from 12 s (48 k-points, spin-polarised) to 27 s (150 k-points, spin-polarised, light settings) on 4 vCPUs (AMD EPYC), summing to 91 s.", "r²SCAN single point, 17 runs (spin-polarised): from 10 s (18 atoms, 108 k-points, light settings) to 48 s (36 atoms, 96 k-points, light settings) on 16 vCPUs (AMD EPYC), summing to 5.6 min.", "r²SCAN relaxation, 6 runs (spin-polarised): from 18 s (18 atoms, 180 k-points, 2 steps) to 2.8 min (36 atoms, 96 k-points, 8 steps) on 16 vCPUs (AMD EPYC), summing to 7.3 min.", "r²SCAN single point with band energies, 3 runs (18 atoms, spin-polarised): from 12 s (60 k-points, bands at 18 k-points) to 30 s (180 k-points, bands at 146 k-points) on 16 vCPUs (AMD EPYC), summing to 64 s.", "r²SCAN+SOC single point with band energies, 2 runs (18 atoms, 60 k-points): 28 s (bands at 18 k-points) and 55 s (with a search for the band edges over many further k-points) on 16 vCPUs (AMD EPYC).", "Together these used 4.2 vCPU-hours."]}}